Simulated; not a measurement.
{"property": "core-level binding energies and their shifts (XPS)", "surface": "bare TiN(100)", "species": "HF (hydrogen fluoride), after a reaction on the surface. It is split into F (bonded to the surface's Ti) and H (bonded to the surface's Ti). Within the adsorbate 1 F–H bond opened.", "structure_from": "r²SCAN+rVV10 in our DFT code relaxed it, after a search with a learned potential. That search was for the whole adsorbate and met this product on the way, so other products may lie lower, and the barrier to it wasn't calculated. In that functional it lies at -1.73 eV from the clean slab and the free adsorbate.", "series": ["Core levels of the products of the adsorption of the hydrides of C, N, O and F on bare TiN(100), changing the element", "Core levels of the products of the adsorption of the hydrogen halides on bare TiN(100), changing the halogen", "Core levels of the products of the adsorption of fluorinating gases on bare TiN(100), changing the gas", "Core levels of the products of the adsorption of HF on the bare (100) faces of cubic nitrides and carbides, changing the compound", "Core levels of the products of the adsorption of HF on the metals, nitrides and oxides that meet in selective deposition, changing the surface"], "slab": "The slab was cut from the bulk crystal, with 4 atomic layers. The lowest 2 are held at the bulk's places. Here its cell has 52 Ti, 52 N, F and H in all, on 1.16 nm², which makes 0.86 of the added species per nm².", "definition": "A binding energy is the energy that takes one electron out of that atom's core shell, with the other electrons relaxed and the nuclei held, as in the main line of an X-ray photoelectron spectrum (XPS). It counts from the Fermi level. For a shift from a gas, the clean face's work function is added. A shift is this line less the other, so that a positive one is a higher binding energy. Its initial-state part is the change in the depth of the shell's Kohn–Sham level without a hole, and its final-state part is the rest, which is negative where the hole is better screened. Satellites, multiplets and vibrations are left out.", "method": "Plane-wave PAW DFT in VASP 6.6.1, in r²SCAN, RPBE and PBEsol, all on that one structure, with a cutoff of 450 eV, real-space projectors, Gaussian smearing of 0.15 eV, a Γ-centred 3×3 mesh, and the Coulomb kernel cut off across the vacuum. The PAW files are Ti_sv, N_GW, F and H. Each energy is the difference of two self-consistent total energies, with and without the hole (ΔSCF). The hole is spherical and has no spin, and the rest of the core is frozen. The runs have no spin. The electron goes to the Fermi level. Our own classical correction, for a charge and its mirror image with the calculated dipole, takes out the repulsion of the hole's periodic images. Charges are Bader's, from critic2, and count the hole's own. They're only a rough guide to a shift, since a hole makes its atom's basin swell, and the border between two atoms of one element moves easily. So a species' gain of Bader electrons overstates what the hole draws from the slab, most of all where its atom is bonded to the surface. A bond here is a distance within about 0.4 Å of the sum of two covalent radii.", "scale": "The calculation gives only differences, so each functional is made to match one measured line of each element, which no shift depends on: F 1s at 694.31 eV in HF gas (as given by Beach, 1985); Ti 2p3/2 at 453.8 eV from the Fermi level in titanium (as given by the X-Ray Data Booklet); N 1s at 405.52 eV in NH3 gas (as given by Jana and Herbert, 2023).", "known_errors": "Our lab check was on faces of metals, clean and with atoms or small molecules. r²SCAN missed 19 measured shifts of the substrate's own top atoms by 0.07 eV on average, or 20% of their mean size (RPBE by 0.06 eV and PBEsol by 0.06 eV), and by 0.1 at most, and had the right sign in 15 of the 15 of 0.2 eV or more. It missed 34 binding energies by 0.20 eV on average, or 0.05% (RPBE by 0.26 eV and PBEsol by 0.27 eV), and by 0.7 at most. In a change of those from one species or surface to another it missed by 0.29 eV, or 23% of the changes' mean size. That met our own marks. It had no case like this one, with such a species on this sort of substrate, so these values' errors may be larger. The scale of Ti is set in a metallic crystal, and carries over to other materials less well. On such scales r²SCAN's binding energies of gases were off from measurements by -0.1 to +0.1 eV for Sn, -1.2 to -0.3 eV for Ti, -1.1 to -0.3 eV for Cr, +0.3 to +0.4 eV for Fe and +0.2 to +0.9 eV for Co (at most 0.3%), and no other element was tested. A distance between such a line and another element's has that error too, and shifts between like compounds should be surer. On the molecules by which we chose the PAW files, r²SCAN's shifts differed on average from those of all-electron PySCF, whose whole core relaxes, by 0.03 eV for F (3%; 8 molecules; 0.01 eV in the final-state part alone), 0.09 eV for Ti (3%; 3 molecules; 0.10 eV in the final-state part alone) and 0.04 eV for N (1%; 8 molecules; 0.02 eV in the final-state part alone). In tests on Al, Cu or Ru, a line moved by 0.02 eV on average and 0.07 at most with the holes twice as far apart, at the same coverage (6 holes, in PBEsol); by 0.01 eV on average and 0.02 at most with a finer k-mesh (6 holes, in PBEsol); by 0.04 eV on average and 0.14 at most with a cutoff of 600 eV and exact projectors (6 holes, in r²SCAN). At the top of a tall species the holes' distance moved one by 0.11 eV. No thicker slab of a metal was tested. No shift of a surface species from a free molecule was checked against measurements, and such a one also has the error of the face's vacuum level. The lines are for this coverage, and include the field of the species in the other cells. In three PBEsol tests outside metals, a quarter of the coverage moved a line by 0.14 to 0.37 eV, or 14 to 27% of the species' change to the vacuum level. A line also depends on its structure: bonds 0.02 Å shorter moved one molecule's Hf 4f by 0.22 eV.", "substrate": {"about": "Its own lines are of a hole in a supercell of 128 atoms of the bulk crystal, at the slab's calculated lattice. The scales' crystals have lattices of their own, so even a pure metal's line can differ a little from the one that sets its scale.", "binding_energy_eV": {"Ti 2p3/2": {"r²SCAN": 454.73, "RPBE": 454.75, "PBEsol": 454.76}, "N 1s": {"r²SCAN": 397.22, "RPBE": 397.22, "PBEsol": 397.43}}, "clean_face's_work_function_eV": {"r²SCAN": 2.71, "RPBE": 2.63, "PBEsol": 2.91}, "work_function_with_the_species_in_r²SCAN_eV": 3.74}, "lines": [{"line": "F 1s", "atom": "F1", "which_is": "F, bonded to Ti of the surface", "atoms_like_it_with_itself": 1, "bond_lengths_ang": {"surface Ti": [1.81]}, "height_over_the_clean_face's_outermost_heavy_atom_ang": 2.0, "binding_energy_eV": {"r²SCAN": 684.0, "RPBE": 683.92, "PBEsol": 683.94}, "shifts": [{"from": "free HF's F bonded to H", "eV": {"r²SCAN": -7.6, "RPBE": -7.76, "PBEsol": -7.47}, "initial-state_part_in_r²SCAN_eV": -2.52, "final-state_part_in_r²SCAN_eV": -5.08}], "in_r²SCAN": {"bader_charge_without_and_with_the_hole_e": [-0.68, 0.0], "species'_gain_of_bader_electrons_with_the_hole": 0.32, "correction_for_the_hole's_images_already_included_eV": -0.04}}, {"line": "Ti 2p3/2", "atom": "Ti2", "which_is": "surface Ti bonded to 5 N, and to F of the species", "atoms_like_it_with_itself": 1, "bond_lengths_ang": {"N": [2.13, 2.13, 2.13, 2.13, 2.28], "species F": [1.81]}, "height_over_the_clean_face's_outermost_heavy_atom_ang": 0.1, "binding_energy_eV": {"r²SCAN": 455.66, "RPBE": 455.58, "PBEsol": 455.57}, "shifts": [{"from": "the substrate's own line", "eV": {"r²SCAN": 0.93, "RPBE": 0.83, "PBEsol": 0.81}, "initial-state_part_in_r²SCAN_eV": 0.87, "final-state_part_in_r²SCAN_eV": 0.06}], "in_r²SCAN": {"bader_charge_without_and_with_the_hole_e": [2.05, 1.68], "correction_for_the_hole's_images_already_included_eV": 0.0}}, {"line": "Ti 2p3/2", "atom": "Ti3", "which_is": "surface Ti bonded to H and 5 N", "atoms_like_it_with_itself": 1, "bond_lengths_ang": {"H": [1.75], "N": [2.11, 2.12, 2.13, 2.13, 2.23]}, "height_over_the_clean_face's_outermost_heavy_atom_ang": 0.1, "binding_energy_eV": {"r²SCAN": 455.03, "RPBE": 454.96, "PBEsol": 454.9}, "shifts": [{"from": "the substrate's own line", "eV": {"r²SCAN": 0.31, "RPBE": 0.21, "PBEsol": 0.14}, "initial-state_part_in_r²SCAN_eV": 0.24, "final-state_part_in_r²SCAN_eV": 0.07}], "in_r²SCAN": {"bader_charge_without_and_with_the_hole_e": [1.89, 1.5], "correction_for_the_hole's_images_already_included_eV": 0.0}}], "agreement_of_the_functionals": {"shifts_whose_sign_they_agree_on": 3, "shifts_whose_sign_they_disagree_on": 0, "their_mean_span": "0.19 eV, or 7% of the shifts' mean size"}, "clean_face's_top_atoms'_binding_energies_in_r²SCAN_eV": ["Ti bonded to 5 N, 0.2 Å deep: 454.80", "Ti bonded to 6 N, 2.2 Å deep: 454.55"], "structure": {"about": "In Å, with z along the outward normal. The atoms with lines are numbered, and the rest of the species and the slab's nearest atoms follow.", "cell_ang": [[10.77, 0.0, 0.0], [0.0, 10.77, 0.0], [0.0, 0.0, 19.0]], "atoms": ["F1 0.00 0.00 0.00", "Ti2 -0.01 0.00 -1.81", "Ti3 -4.17 -0.83 -1.89", "H -4.17 -0.83 -0.14", "N -6.24 -1.25 -2.00", "N -3.74 -2.91 -2.00", "N 0.40 -2.08 -2.01", "N 2.07 0.42 -2.01", "N -0.43 2.08 -2.01", "N -4.58 1.25 -2.00", "N -2.09 -0.42 -2.02", "N -4.15 -0.83 -4.12", "N -0.02 0.00 -4.08", "Ti -6.63 0.83 -2.12", "Ti -5.81 -3.31 -2.12", "Ti 2.46 -1.65 -2.13", "Ti -1.67 -2.48 -2.11", "Ti -2.50 1.65 -2.11", "Ti 1.64 2.48 -2.12", "Ti -3.75 -2.87 -4.13", "Ti -4.56 1.21 -4.13", "Ti -6.20 -1.24 -4.13", "Ti -2.09 -0.42 -4.12", "Ti 0.39 -2.04 -4.13", "Ti -0.43 2.04 -4.13", "Ti 2.03 0.41 -4.13"]}, "run_times": ["the ground state of a slab in VASP, in PBEsol and then RPBE and then r²SCAN (106 atoms): 1,732 s on 16 vCPUs (AMD EPYC).", "a core hole of a slab in VASP, in PBEsol and then RPBE and then r²SCAN, 3 runs (106 atoms): 1,642 to 2,799 s each on 16 vCPUs (AMD EPYC, Intel Xeon)."]}